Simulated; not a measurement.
{"property": "adsorption energy", "adsorbate": "MeOH", "adsorbate_name": "methanol", "adsorbate_formula": "CH4O", "surface": "bare IrO₂(110)", "series": ["Adsorption of water and the alcohols, ROH, on bare IrO₂(110), changing the group R", "Adsorption of MeOH on the bare (110) faces of rutile oxides, changing the metal"], "definition": "The energy of the slab with one adsorbate, less those of the relaxed clean slab and the free adsorbate, so that a negative one means binding. It has no zero-point, thermal or spin–orbit term.", "method": "Plane-wave PAW DFT, with a dipole correction and Gaussian smearing of 0.2 eV, extrapolated to none. r²SCAN+rVV10 relaxed the slabs at a cutoff of 570 eV with a shifted 2×2 mesh, and their energies are single points with a Γ-centred 3×3 mesh. rev-vdW-DF2, vdW-DF2 and RPBE each relaxed the lowest structure and its references again, with no search of its own (so a looser form may be lower in it) and with the slab scaled to its own lattice, at 510 eV (570 for vdW-DF2). The free adsorbate is in a box, at Γ with 0.01 eV of smearing. The DFT code's cutoffs are the middle of a smooth edge, and its single points have its search for lower electronic states. The slab's runs have no spin.", "slab": "The slab was cut from the bulk crystal, with 3 trilayers. The lowest is held at the bulk's places. Its cell has 72 O and 36 Ir, and one adsorbate on one side, which is 0.83 per nm².", "search": "The learned potential PET-MAD with D3 and another learned potential proposed poses from 208 starts and 48 further moves. DFT took a few steps in 8 trials, and went on to relax 2. The search was for the whole molecule, and didn't look for its reactions, whose products may lie much lower. Starts were put in contact, so a barrier may lie between the gas and a structure here.", "known_errors": "Against 5 measured energies of small molecules on RuO₂, IrO₂ and TiN, r²SCAN+rVV10 failed our check. It missed them by 0.47 eV on average (41% of their mean), mostly binding too strongly. The other methods' errors in the energies were 31% in rev-vdW-DF2, 17% in vdW-DF2 and 36% in RPBE. Against the RPA on its own structures, on Cu, Ru, Mo and TiN, r²SCAN+rVV10 bound molecules more strongly by 0.42 eV on average (44%, in 38 cases), and atoms and radicals by 0.45 eV (12%, in 17). rev-vdW-DF2 did so by 21% and 13%. In 70 random cases, two searches that were at least as thorough as this one differed by over 0.05 eV in five (by up to 1.2 eV, or about 50%), and in a sixth only one of them found a minimum with the molecule whole. So a lower structure is missed in a few per cent or more. In 25 cases, 1.3 to 2 times the area moved the energy by 0.02 eV on average (1%), and 0.19 at most. On ten metallic faces two more held layers moved CO's and O's energies by 0.06 eV on average (2%), and by 0.13 at most.", "notes": ["This thin slab shears by about 0.2 Å across its rows, which a thick one may not."], "adsorption_energy_eV": {"r²SCAN+rVV10": -2.24, "rev-vdW-DF2": -2.01, "vdW-DF2": -1.72, "RPBE": -1.2}, "agreement": "The 4 functionals agree on the sign. They span 1.04 eV, or 46% of r²SCAN+rVV10's value.", "log10_of_the_desorption_rate_per_s": {"about": "Only an estimate, which takes the binding energy for the barrier. Its prefactor of 1e15 per second is assumed, and could be off by two or three powers of ten. Each 0.1 eV of error in the energy is about another, and r²SCAN+rVV10 mostly binds too strongly, so the true rate is probably higher, and may lie outside the range. A reaction may come first.", "150 °C": {"r²SCAN+rVV10": -12, "range_over_the_functionals": [-12, 1]}, "300 °C": {"r²SCAN+rVV10": -5, "range_over_the_functionals": [-5, 4]}}, "in_r²SCAN+rVV10": {"geometry": {"about": "A bond here is a distance within 0.4 Å of the sum of two covalent radii, or 0.3 Å with H.", "binding": "Its O is bonded to 1 Ir of the surface. It donates 1 hydrogen bond.", "bonds_to_the_surface": {"adsorbate O (which had bonds to 1 C and 1 H) to surface Ir (which had 5 O among its neighbours)": {"ang": [2.08], "bond_index_ICOBI": [0.38]}}, "hydrogen_bonds_ang": [{"adsorbate O–H···O": 1.57}], "height_of_its_lowest_O_over_the_outermost_O_ang": 0.77, "its_most_changed_bonds_free_and_adsorbed_ang": {"O–H": [[0.96, 1.035]], "C–O": [[1.42, 1.439]], "C–H": [[1.095, 1.088], [1.095, 1.097], [1.088, 1.089]]}, "angles_free_and_adsorbed_deg": {"at its bonded O": [[108.1], [110.5]]}, "largest_move_in_the_slab_but_for_H_ang": {"O": 0.11}, "shortest_distance_to_its_periodic_images_ang": 9.15}, "parts_of_the_energy_eV": {"straining_the_slab": 0.12, "straining_the_adsorbate": 0.16, "joining_the_two_in_those_shapes": -2.52}, "rVV10's_term_within_the_whole_eV": -0.28, "bader_charges_e": {"net_on_the_adsorbate's_atoms": 0.16, "at_its_closest_bonds_before_and_after": {"adsorbate O (which had bonds to 1 C and 1 H)": [-1.11, -1.11], "surface Ir (which had 5 O among its neighbours)": [1.64, 1.77]}}, "dipole_of_the_free_adsorbate_debye": 1.6, "work_function_clean_and_covered_eV": [6.08, 5.53], "d_band_centre_of_the_clean_site_from_the_fermi_level_eV": {"Ir": -1.92}, "vibrations": {"about": "Harmonic and unscaled. The slab is fixed. Modes against the surface are rough, and those under 100 cm⁻¹ aren't listed.", "free_per_cm": [3829, 3113, 3035, 2982, 1507, 1494, 1472, 1373, 1172, 1082, 1041, 301], "adsorbed_per_cm": [3149, 3091, 2970, 2402, 1498, 1473, 1465, 1442, 1186, 1171, 1088, 996, 433, 264, 246, 178, 119], "change_of_zero_point_energy_on_adsorption_eV": 0.05}, "structure": {"about": "In Å, from the slab's nearest atom, with z along the outward normal.", "cell_ang": [[11.395, 0.0, 0.0], [-4.374, 10.522, 0.0], [0.0, 0.0, 26.0]], "adsorbate": ["C 0.76 2.99 1.60", "O 1.40 2.02 0.75", "H 1.35 3.90 1.58", "H -0.26 3.19 1.25", "H 0.71 2.57 2.60", "H 0.82 1.18 0.64"], "nearest_atoms_of_the_slab": ["O 0.00 0.00 0.00", "Ir 1.66 2.49 -1.26", "O 2.33 0.61 -1.31", "O -0.33 2.39 -1.33", "O 1.03 4.39 -1.15", "Ir -0.96 4.27 -1.31", "Ir 1.25 -1.00 -1.20", "O 3.43 5.15 -0.03", "Ir -1.40 0.77 -1.21", "O 3.65 2.63 -1.15", "O -2.68 1.68 -0.03", "O -0.08 -0.12 -2.42", "O 0.81 6.91 -0.03", "O 2.57 -1.84 -0.04", "Ir 2.11 6.01 -1.20", "Ir 4.31 0.75 -1.30", "O -2.94 4.15 -1.24"]}}, "as_the_other_functionals_relaxed_it": {"rev-vdW-DF2": {"lattice_longer_by_percent": 0.6, "bond_from_its_O_to_Ir_ang": 2.09}, "vdW-DF2": {"lattice_longer_by_percent": 3.3, "bond_from_its_O_to_Ir_ang": 2.16}, "RPBE": {"lattice_longer_by_percent": 1.7, "bond_from_its_O_to_Ir_ang": 2.14}}, "orbital_levels_from_the_vacuum_eV": {"about": "An empty level within 1.2 eV of the vacuum is left out.", "r²SCAN+rVV10": {"free_adsorbate": {"highest_filled": -6.6}}}, "runs_below": "They are those on the slab with its adsorbate, and any that ran out of memory. The references' had like inputs, and are left out with their warnings. The first steps were stopped after six on purpose, which the DFT code can call a failure.", "run_times": ["relaxations with a learned potential, and not DFT (114 atoms): 21 s on one shared H100.", "search for poses with the learned potential PET-MAD-S 1.6.0 and D3 (114 atoms): 1,192 s on 16 vCPUs (AMD EPYC).", "r²SCAN+rVV10 first steps from several poses in the DFT code, 2 runs (114 atoms): 721 to 1,916 s each on 8 vCPUs (AMD EPYC, Intel Xeon).", "r²SCAN+rVV10 relaxation, 2 runs (114 atoms): 628 to 650 s each on 8 vCPUs (Intel Xeon).", "r²SCAN+rVV10 forces at displaced structures, for vibrations, in the DFT code (114 atoms): 5,625 s on 8 vCPUs (Intel Xeon).", "run in the DFT code that needed more memory, 2 runs: 406 to 661 s each on 8 vCPUs (AMD EPYC).", "r²SCAN+rVV10 single point (114 atoms): 549 s on 16 vCPUs (Intel Xeon).", "rev-vdW-DF2 relaxation (114 atoms): 442 s on 8 vCPUs (Intel Xeon).", "rev-vdW-DF2 single point (114 atoms): 122 s on 8 vCPUs (AMD EPYC).", "vdW-DF2 relaxation (114 atoms): 309 s on 8 vCPUs (AMD EPYC).", "vdW-DF2 single point (114 atoms): 420 s on 16 vCPUs (Intel Xeon).", "RPBE relaxation (114 atoms): 463 s on 8 vCPUs (Intel Xeon).", "RPBE single point (114 atoms): 54 s on 16 vCPUs (AMD EPYC)."]}